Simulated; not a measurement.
{"formula": "SrPd3", "space_group": "R-3m", "property": "electric field gradients and quadrupole couplings", "method": {"name": "r²SCAN", "program": "our DFT code", "known_error": "In our tests on 74 crystals, 83 quadrupole couplings of various elements lay typically 10% from the measured ones, and within 25% four times in five, though small ones can be far off."}, "notes": ["The gradients are for atoms at rest. Vzz is the tensor's principal value of largest size. A coupling is the size of eQVzz/h, for the isotope's tabulated quadrupole moment Q (Stone, IAEA, INDC(NDS)-0833, 2021). A site's number counts its element's sites in the structure's order."], "caution": "Some of these results are doubtful; see the notes after them.", "values": {"sites": {"Sr1": {"Vzz_1e21_V_per_m2": 6.81, "asymmetry": 0.0, "isotope": "87Sr", "quadrupole_coupling_size_MHz": 50.3, "highest_NQR_line_MHz": 8.38}, "Sr2": {"Vzz_1e21_V_per_m2": 0.91, "asymmetry": 0.0, "isotope": "87Sr", "quadrupole_coupling_size_MHz": 6.7, "highest_NQR_line_MHz": 1.12}, "Pd1": {"Vzz_1e21_V_per_m2": -9.32, "asymmetry": 0.0, "Vzz_axis": "along c", "isotope": "105Pd", "quadrupole_coupling_size_MHz": 149, "highest_NQR_line_MHz": 44.6}, "Pd2": {"Vzz_1e21_V_per_m2": -3.89, "asymmetry": 0.0, "Vzz_axis": "along c", "isotope": "105Pd", "quadrupole_coupling_size_MHz": 62.1, "highest_NQR_line_MHz": 18.6}, "Pd3": {"Vzz_1e21_V_per_m2": -7.09, "asymmetry": 0.64, "Vzz_axis": "at 33° to its shortest bond (to Pd)", "isotope": "105Pd", "quadrupole_coupling_size_MHz": 113, "highest_NQR_line_MHz": 31.8}}}, "structure": {"cell": {"a": 5.461, "c": 26.957}, "sites": [["Sr", "3a", 0, 0, 0], ["Sr", "6c", 0, 0, 0.1397], ["Pd", "3b", 0, 0, 0.5], ["Pd", "6c", 0, 0, 0.3326], ["Pd", "18h", 0.1662, 0.8338, 0.2502]], "relaxed_in": "r²SCAN", "starting_structure": "a calculated one from the Alexandria database"}, "ground_state": {"method": "r²SCAN", "program": "our DFT code", "energy_above_hull_meV_per_atom": 0, "magnetic_order": "none"}, "notes_on_the_results": {"notes": ["By Löwdin's projections, Pd1's d orbitals hold 9.35 electrons, and dxy + dx²−y² − (dxz + dyz)/2 − dz² is +0.11, with z along the axis of Vzz; Pd2's d orbitals hold 9.42 electrons, and dxy + dx²−y² − (dxz + dyz)/2 − dz² is +0.13, with z along the axis of Vzz; Pd3's d orbitals hold 9.35 electrons, and dxy + dx²−y² − (dxz + dyz)/2 − dz² is +0.10, with z along the axis of Vzz. These counts move charge from anions to cations, so they compare only between sites with like neighbours, and to about 0.03 electron. A positive imbalance makes Vzz more positive, but uneven p orbitals, which aren't counted, often outweigh it.", "The gradient at Pd1, Pd2 and Pd3 is what is left of large parts that cancel. In our repeats of gradients over 0.3 × 10²¹ V/m² that passed our other checks, our DFT code's and VASP's sizes differed by over a quarter at 3 of 36 sites of Pd and 12 of 55 of Pt.", "At Sr1 and Sr2, a coarser mesh of k-points may change the gradient by up to a quarter, or by 0.04 × 10²¹ V/m² where it is small."]}, "run_times": {"this_property": ["Our DFT code, r²SCAN single point with electric field gradients (12 atoms, 864 k-points): 11 s on 16 vCPUs (AMD EPYC).", "Our DFT code, r²SCAN single point with electric field gradients (12 atoms, 500 k-points): 25 s on 4 vCPUs (AMD EPYC).", "Our DFT code, r²SCAN single point (12 atoms, 500 k-points): 41 s on 4 vCPUs (AMD EPYC).", "Together these used 7.3 vCPU-minutes."]}}